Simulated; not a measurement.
{"formula": "Sr3Rh2O7", "space_group": "Ccce", "property": "orbital make-up of the electronic states", "method": {"name": "r²SCAN, with Löwdin's projections of the states", "program": "our DFT code", "known_error": "In our tests on 61 crystals, our DFT code and VASP agreed within 0.05 eV on a centre and 1 point on a share nine times in ten, but another choice of orbitals often changes a share by 10 to 60% of itself, and typically moves a centre by 0.1 eV, or by 0.3 for an early metal's d and 0.7 for a metal's p."}, "notes": ["Our DFT code projects the states on free atoms' orbitals, made orthogonal by Löwdin's method, and our own script averages over energy, so counts and shares are approximate.", "A shell's centre is the mean energy of the middle 80% of its filled states, over all its element's atoms, and its marks are the means around their 10% and 90% points. Its count includes its share of the bonds, so a formally empty shell has one too.", "What a shell has below the lowest energy that is counted, as in the 2s bands of N, O and F, is left out, so its count can be short.", "Energies are from the Fermi level, and states are counted down to −12 eV. A shell may have gaps between its marks, so its centre is a mean and needn't be a level. Weight in a distant band can pull a mark far out, and the centre too.", "Densities of states are of both spins, and are converged to about 5%, except beside narrow peaks and in dips. Those at the Fermi level are averaged over about 0.1 eV, so beside a steep edge they take in its tail.", "The rest of the states lies in shells that aren't named, such as most elements' outer s, or in no orbital, as between the atoms. Most metals' empty p shells aren't projected on, so their neighbours' counts and shares take in part of that weight.", "The empty d shell of Sr is projected on for the shares, and not for the counts.", "The d shell of Sr is wide enough to take in part of the neighbours' states, so its weight at the Fermi level can be too high.", "The remaining notes are on the crystal's structure and ground state.", "Without a U, r²SCAN can turn an insulating oxide or halide with moments into a metal.", "r²SCAN can give a metal moments that are too large, or that the real one lacks, and can choose the wrong order."], "caution": "The crystal's structure or ground state is in some doubt; see the notes after the results.", "structure": {"origin_choice": 2, "cell": {"a": 5.483, "b": 20.869, "c": 5.483}, "sites": [["Sr", "4a", 0, 0.25, 0.25], ["Sr", "8f", 0, 0.0635, 0.25], ["Rh", "8f", 0, 0.6528, 0.25], ["O", "4b", 0, 0.25, 0.75], ["O", "8f", 0, 0.5562, 0.25], ["O", "16i", 0.1962, 0.1536, 0.0537]], "relaxed_in": "r²SCAN", "starting_structure": "a calculated one from the Materials Project"}, "values": {"filled_shells": {"Rh 4d": {"electrons_per_atom": 7.0, "centre_eV": -3.56, "lower_mark_eV": -6.4, "upper_mark_eV": -0.3}, "O 2p": {"electrons_per_atom": 5.1, "centre_eV": -3.24, "lower_mark_eV": -6.0, "upper_mark_eV": -1.0}}, "states_at_the_fermi_level_per_eV_per_atom": 0.37, "mean_states_per_eV_per_atom_in_ranges_from_the_fermi_level": {"−1.5 to 0 eV": 0.57, "−0.3 to 0 eV": 0.63, "0 to 0.3 eV": 0.26, "0 to 1.5 eV": 0.19}, "shares_at_the_fermi_level_percent": {"Rh 4d": 53, "O 2p": 41, "Sr 4d": 3, "the rest": 2}, "states_at_the_fermi_level_per_eV_per_atom_of_its_element": {"Sr 4d": 0.047, "Rh 4d": 1.2, "O 2p": 0.26}}, "ground_state": {"method": "r²SCAN", "program": "our DFT code", "energy_above_hull_meV_per_atom": 10, "magnetic_order": "ferromagnetic", "kind_of_order_is_decided_in_this_method": false}, "notes_on_the_results": {"notes": ["Within 1.5 eV of the Fermi level the density of states, per eV and atom and averaged over about 0.1 eV, is highest (0.91) at −0.50 eV. It stays above half of that from −0.97 to −0.03 eV. Within 1.5 eV of the Fermi level it is lowest (0.017) at +0.80 eV.", "The remaining notes are on the crystal's structure and ground state.", "The magnetic order is undecided, since the lowest states are too close to rank with confidence.", "The ground state leaves out spin–orbit coupling, which is strong on Rh, and can change or remove the moments, and with them the order and any gap."]}, "run_times": {"this_property": ["Our DFT code, r²SCAN single point with density of states, 2 runs (24 atoms, 7×7×7 k-mesh, 2,028-point k-mesh for the density of states, spin-polarised): 3.8 to 4.6 min each on 16 vCPUs (Intel Xeon).", "Of these, the runs added for the analysis of the shells (methods run: r²SCAN) used 60 vCPU-minutes.", "Of these, the runs added for the analysis of the Fermi level (methods run: r²SCAN) used 74 vCPU-minutes.", "A calculation may also rest on runs that weren't added for it."]}}